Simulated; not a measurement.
{"formula": "Rb3Ca4F12", "space_group": "Im-3", "property": "band gap", "method": {"name": "HSE06, without phonons or spin–orbit coupling", "program": "dft", "known_error": "In our tests HSE06 and r²SCAN disagreed on which magnets are half-metals, as on Co₂MnSi and Co₂FeSi, and we have no test of one spin's gap against measurement."}, "notes": ["HSE06 exaggerates a metal's splitting of the spins, and can make a half-metal of one that really has no such gap, or no moments.", "The calculation keeps the crystal's symmetry, so it could miss a gap that needs orbitals or charges to order, or atoms to pair.", "The remaining notes are on the crystal's structure and ground state.", "r²SCAN can give a metal moments that are too large, or that the real one lacks, and can choose the wrong order."], "caution": "The crystal's structure or ground state is in some doubt; see the notes after the results.", "values": {"band_gap_eV": 0.0, "gap_of_one_spin_eV": 9.03}, "structure": {"cell": {"a": 8.918}, "sites": [["Rb", "6b", 0, 0.5, 0.5], ["Ca", "8c", 0.25, 0.25, 0.25], ["F", "24g", 0, 0.2514, 0.2711]], "relaxed_in": "r²SCAN", "starting_structure": "a calculated one from the Alexandria database"}, "ground_state": {"method": "r²SCAN", "program": "dft", "energy_above_hull_meV_per_atom": 76, "band_gap_eV": 0.0, "magnetic_order": "ferromagnetic", "kind_of_order_is_decided_in_this_method": false}, "notes_on_the_results": {"notes": ["It is a half-metal in HSE06: the majority spin has a gap of 9.03 eV, with the Fermi level about 0.4 eV above the gap's lower edge.", "In r²SCAN it is a half-metal too.", "The remaining notes are on the crystal's structure and ground state.", "The magnetic order is undecided, since the lowest states are too close to rank with confidence.", "The crystal's carriers and moments are those of holes in its anions' p bands. A functional without exact exchange spreads such holes too far, and so can a hybrid on the same symmetric structure. A real crystal would probably trap them, on single anions or in bonds between two, and not be a magnetic metal."]}, "run_times": {"this_property": ["HSE06 single point with band energies (19 atoms, 4×4×4 k-mesh, bands at 1 k-point, spin-polarised): 69 s on 16 vCPUs (Intel Xeon)."]}}